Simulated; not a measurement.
{"formula": "BaZn2Ga", "space_group": "Amm2", "property": "electric field gradients and quadrupole couplings", "method": {"name": "r²SCAN", "program": "dft", "known_error": "In our tests on 74 crystals, 83 quadrupole couplings of various elements lay typically 10% from the measured ones, and within 25% four times in five, though small ones can be far off."}, "notes": ["The gradients are for atoms at rest. Vzz is the tensor's principal value of largest size. A coupling is the size of eQVzz/h, for the isotope's tabulated quadrupole moment Q (Stone, IAEA, INDC(NDS)-0833, 2021). A site's number counts its element's sites in the structure's order."], "caution": "Some of these results are doubtful; see the notes after them.", "values": {"sites": {"Ba1": {"Vzz_1e21_V_per_m2": 12.8, "asymmetry": 0.53, "isotope": "137Ba", "quadrupole_coupling_size_MHz": 72.9, "highest_NQR_line_MHz": 38.1}, "Ba2": {"Vzz_1e21_V_per_m2": 15.2, "asymmetry": 0.18, "isotope": "137Ba", "quadrupole_coupling_size_MHz": 86.6, "highest_NQR_line_MHz": 43.5}, "Zn1": {"Vzz_1e21_V_per_m2": 3.52, "asymmetry": 0.42, "isotope": "67Zn", "quadrupole_coupling_size_MHz": 10.4, "highest_NQR_line_MHz": 3.02}, "Zn2": {"Vzz_1e21_V_per_m2": 3.03, "asymmetry": 0.12, "isotope": "67Zn", "quadrupole_coupling_size_MHz": 8.95, "highest_NQR_line_MHz": 2.68}, "Zn3": {"Vzz_1e21_V_per_m2": -4.68, "asymmetry": 0.62, "isotope": "67Zn", "quadrupole_coupling_size_MHz": 13.8, "highest_NQR_line_MHz": 3.89}, "Ga": {"Vzz_1e21_V_per_m2": -3.4, "asymmetry": 0.88, "Vzz_axis": "at 43° to its shortest bond (to Zn)", "isotope": "69Ga", "quadrupole_coupling_size_MHz": 14.1, "highest_NQR_line_MHz": 7.89}}}, "structure": {"cell": {"a": 7.253, "b": 4.213, "c": 12.481}, "sites": [["Ba", "2a", 0, 0, 0], ["Ba", "2b", 0.5, 0, 0.0834], ["Zn", "2a", 0, 0, 0.275], ["Zn", "2b", 0.5, 0, 0.7998], ["Zn", "4c", 0.181, 0, 0.7247], ["Ga", "4c", 0.3164, 0, 0.3666]], "relaxed_in": "r²SCAN", "starting_structure": "a calculated one from the Alexandria database"}, "ground_state": {"method": "r²SCAN", "program": "dft", "energy_above_hull_meV_per_atom": 59, "magnetic_order": "none"}, "notes_on_the_results": {"notes": ["By Löwdin's projections, Ga's p orbital along the axis of Vzz holds 0.90 electrons, and the two across it 0.94 each on average. These counts move charge from anions to cations, so they compare only between sites with like neighbours, and to about 0.03 electron. In our tests an imbalance of under 0.2 electron followed the gradient poorly.", "At Ba1, Ba2, Zn1, Zn2 and Zn3, a coarser mesh of k-points may change the gradient by up to a quarter, or by 0.04 × 10²¹ V/m² where it is small.", "Where the asymmetry is near 1, Vzz's sign and axis say little."]}, "run_times": {"this_property": ["r²SCAN single point with electric field gradients, 2 runs (8 atoms): 20 s (900 k-points) and 37 s (2,100 k-points) on 16 vCPUs (AMD EPYC).", "r²SCAN single point (8 atoms, 480 k-points): 47 s on 4 vCPUs (AMD EPYC).", "Together these used 18 vCPU-minutes."]}}